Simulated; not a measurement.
{"formula": "LiCo2P3O10", "space_group": "P2_1/m", "property": "orbital make-up of the electronic states", "method": {"name": "r²SCAN+U (U = 2.3 eV on Co), with Löwdin's projections of the states", "program": "our DFT code", "known_error": "In our tests on eleven compounds of Cr to Ni, VASP's U, which acts on other orbitals than our DFT code's, gave the d states 1 to 9 points more of the valence edge, in one made the lowest empty state another band's, and moved the d states' centre up by up to 0.4 eV and the anion's p down by up to 0.6 in the five where those were compared, while another choice of orbitals often changes a share by 10 to 60% of itself."}, "notes": ["Our DFT code projects the states on free atoms' orbitals, made orthogonal by Löwdin's method, and our own script averages over energy, so counts and shares are approximate.", "A shell's centre is the mean energy of the middle 80% of its filled states, over all its element's atoms, and its marks are the means around their 10% and 90% points. Its count includes its share of the bonds, so a formally empty shell has one too.", "Energies are from the valence-band top, and states are counted down to −12 eV. A shell may have gaps between its marks, so its centre is a mean and needn't be a level. Weight in a distant band can pull a mark far out, and the centre too.", "The U lowers the filled states of the shell that it acts on and raises the empty ones, so these figures depend on its size.", "The shares of the highest filled and the lowest empty state are means over any states that are degenerate with them. Those within 0.3 eV can differ, since a flatter band nearby can outweigh that state.", "The rest of the states lies in shells that aren't named, such as most elements' outer s, or in no orbital, as between the atoms. Most metals' empty p shells aren't projected on, so their neighbours' counts and shares take in part of that weight.", "The remaining notes are on the crystal's structure and ground state.", "In our tests on oxides, the gap in r²SCAN with a U missed measured ones by 0.5 eV on average, and was about as often too wide as too narrow.", "r²SCAN+U can choose the wrong magnetic order, or give one to a crystal that really has none."], "caution": "Some of these results are doubtful; see the notes after them.", "values": {"filled_shells": {"Co 3d": {"electrons_per_atom": 7.2, "centre_eV": -2.37, "lower_mark_eV": -5.3, "upper_mark_eV": -0.3}, "P 3p": {"electrons_per_atom": 1.1, "centre_eV": -6.39, "lower_mark_eV": -10.4, "upper_mark_eV": -3.0}, "O 2p": {"electrons_per_atom": 5.1, "centre_eV": -3.9, "lower_mark_eV": -7.7, "upper_mark_eV": -1.3}}, "shares_within_0.3_eV_of_the_valence_band_top_percent": {"Co 3d": 71, "O 2p": 27, "the rest": 1}, "shares_within_0.3_eV_of_the_conduction_band_bottom_percent": {"Co 3d": 96, "O 2p": 2, "the rest": 2}, "shares_of_the_highest_filled_state_percent": {"Co 3d": 65, "O 2p": 34, "the rest": 1}, "shares_of_the_lowest_empty_state_percent": {"Co 3d": 96, "O 2p": 1, "the rest": 2}}, "structure": {"cell": {"a": 4.595, "b": 8.486, "c": 9.008, "beta": 97.86}, "sites": [["Li", "2a", 0, 0, 0], ["Co", "4f", 0.0368, 0.0692, 0.3356], ["P", "2e", 0.3302, 0.25, 0.8226], ["P", "2e", 0.4593, 0.25, 0.1428], ["P", "2e", 0.6041, 0.25, 0.5376], ["O", "2e", 0.2997, 0.25, 0.447], ["O", "2e", 0.5534, 0.25, 0.975], ["O", "2e", 0.5645, 0.25, 0.7112], ["O", "2e", 0.7589, 0.25, 0.239], ["O", "4f", 0.158, 0.0997, 0.8142], ["O", "4f", 0.2252, 0.5995, 0.4834], ["O", "4f", 0.2838, 0.1005, 0.1562]], "relaxed_in": "r²SCAN+U (U = 2.3 eV on Co)", "starting_structure": "a measured one from the Crystallography Open Database"}, "ground_state": {"method": "r²SCAN+U", "program": "our DFT code", "energy_above_hull_meV_per_atom": 0, "magnetic_order": "antiferromagnetic"}, "notes_on_the_results": {"notes": ["What a shell has below the lowest energy that is counted, as in the 2s bands of N, O and F, is left out, so its count can be short. That limit may run through a band here, so the marks and centres of P 3p may depend on it.", "The remaining notes are on the crystal's structure and ground state.", "The electrons with a U may settle in several states, and this is the lowest that a search found in this cell."]}, "run_times": {"this_property": ["Our DFT code, r²SCAN+U single point with density of states (64 atoms, 3×3×3 k-mesh, 294-point k-mesh for the density of states, spin-polarised): 7.8 min on 16 vCPUs (AMD EPYC)."]}}